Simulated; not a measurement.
{"formula": "Sc2Mn3Ge", "space_group": "Ama2", "property": "electric field gradients and quadrupole couplings", "method": {"name": "r²SCAN", "program": "dft", "known_error": "In our tests on 74 crystals, none a known magnet or with a U, 83 quadrupole couplings lay typically 10% from the measured ones, but small ones can be far off, and in four salts with nearly degenerate d orbitals Fe's Mössbauer splittings were mostly 1.6 to 3 times too large."}, "notes": ["The gradients are for atoms at rest. Vzz is the tensor's principal value of largest size. A coupling is the size of eQVzz/h, for the isotope's tabulated quadrupole moment Q (Stone, IAEA, INDC(NDS)-0833, 2021). A site's number counts its element's sites in the structure's order.", "The gradients are those of the magnetic state, whose order, uneven filling of the orbitals or slight distortion can give a site a gradient or an asymmetry that the structure's symmetry forbids. Where it makes a site's atoms differ, the largest is given. An NQR line leaves out the hyperfine field of that order, which would split it.", "The remaining notes are on the crystal's structure and ground state.", "r²SCAN can give a metal moments that are too large, or that the real one lacks, and can choose the wrong order.", "r²SCAN's large moments on Mn made several metals' volumes over 5% too large in our tests."], "caution": "Some of these results are doubtful; see the notes after them.", "values": {"sites": {"Sc": {"Vzz_1e21_V_per_m2": -2.0, "asymmetry": 0.53, "Vzz_axis": "at 78° to its shortest bond (to Ge)", "isotope": "45Sc", "quadrupole_coupling_size_MHz": 10.7, "highest_NQR_line_MHz": 2.22}, "Mn1": {"Vzz_1e21_V_per_m2": 4.35, "asymmetry": 0.49, "isotope": "55Mn", "quadrupole_coupling_size_MHz": 34.7, "highest_NQR_line_MHz": 9.98}, "Mn2": {"Vzz_1e21_V_per_m2": 3.86, "asymmetry": 0.52, "isotope": "55Mn", "quadrupole_coupling_size_MHz": 30.8, "highest_NQR_line_MHz": 8.82}, "Mn3": {"Vzz_1e21_V_per_m2": 5.04, "asymmetry": 0.55, "isotope": "55Mn", "quadrupole_coupling_size_MHz": 40.2, "highest_NQR_line_MHz": 11.5}, "Ge": {"Vzz_1e21_V_per_m2": -3.87, "asymmetry": 0.19, "isotope": "73Ge", "quadrupole_coupling_size_MHz": 18.4, "highest_NQR_line_MHz": 3.05}}}, "structure": {"cell": {"a": 8.376, "b": 9.153, "c": 5.252}, "sites": [["Sc", "8c", 0.0644, 0.1701, 0], ["Mn", "4b", 0.25, 0.1715, 0.4925], ["Mn", "4b", 0.25, 0.413, 0.7153], ["Mn", "4b", 0.25, 0.4171, 0.2308], ["Ge", "4a", 0, 0, 0.4631]], "relaxed_in": "r²SCAN", "starting_structure": "a calculated one from the Alexandria database"}, "ground_state": {"method": "r²SCAN", "program": "dft", "energy_above_hull_meV_per_atom": 66, "magnetic_order": "antiferromagnetic"}, "notes_on_the_results": {"notes": ["At Mn1, Mn2, Mn3 and Ge, a coarser mesh of k-points may change the gradient by up to a quarter, or by 0.04 × 10²¹ V/m² where it is small.", "The remaining notes are on the crystal's structure and ground state.", "The crystal's relaxation began in space group P6_3/mmc with 12 atoms in the primitive cell, and didn't keep that symmetry.", "A non-collinear magnetic order, of which none was calculated, is likely to be lower.", "Against the structure on which the magnetic orders were first compared, the lowest one's relaxation strains the crystal by up to 2.5% and shifts atoms by up to 0.11 Å."]}, "run_times": {"this_property": ["r²SCAN single point with electric field gradients, 2 runs (24 atoms, spin-polarised): 2.2 min (224 k-points) and 3.1 min (450 k-points) on 16 vCPUs (Intel Xeon)."]}}